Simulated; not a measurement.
{"material": "amorphous SiO₂/largely crystalline HfO₂ with an oxide layer of 50% Ta and 50% V", "family": "dipole layers between amorphous silica and largely crystalline hafnia", "design": {"dopant": "Ta", "codopant": "V", "share": 50}, "added_cations_1e14_per_cm2": {"Ta": 3.63, "V": 3.63}, "method": "Learned potentials made this structure. NEP89 quenched the two films, and PET-MAD relaxed them, and then, with every mass set to 25 u, melted the middle of the stack at 5000 K, held it at 3200 K for 4.5 ps, cooled it to 1400 K in 9 ps and then to 100 K, and relaxed it. r²SCAN at 500 eV (PAW, Γ point, dipole correction) then relaxed it for up to 12 steps, towards 0.12 eV/Å. Atoms tagged 0 stayed where the potentials put them, and those tagged 2 moved as one body. The undoped stacks' and crystalline oxides' values were calculated beforehand in the DFT code, with the same PAW files. A threshold shift is the vacuum step of a blank, which is the same stack with a layer of HfO₂, less this stack's.", "check_against_measurements": "This method missed its check: for six elements, differences between mean shifts were 0.32 V off, where 0.25 was allowed and predicting no change gives 0.44. That supports a large change's direction, and not its size. The other quantities are unchecked. No measured shift was compared for V.", "limits": "There is no silicon channel, gate metal or fixed charge, and the layer was put at the interface by hand. The potentials have no explicit long-range electrostatics. PET-MAD's energies favour large dipoles more than r²SCAN's do, so it probably exaggerates differences between layers. The slab's free faces can set its gap. The melt's height is fixed by an assumed volume for each oxide, which the added thickness mostly repeats.", "note": "This is one small glass. Its step scatters from glass to glass by 0.6 to 1.2 V, depending on the layer, so only the mean of many is a prediction. A state's shares are as the DFT code divides it among the atoms, and another division would give other shares.", "zero_of_the_shifts": "The blank only adds HfO₂ to HfO₂, which should shift nothing, yet its vacuum step lies 0.26 ± 0.05 V from that of the stack with no layer, for an unknown cause. So the zero of these shifts is unsure by about that much, and those from the blank were mostly more negative than the measured ones.", "threshold_shift_of_all_cells_V": {"mean": -0.324, "standard_error": 0.056, "cells": 124, "mean_from_the_stack_with_no_layer": -0.07}, "r2SCAN": {"vacuum_step_hafnia_less_silica_eV": -1.337, "slab_gap_eV": 2.121, "highest_filled_state_shares": {"Si": 0.0, "O": 0.95, "Hf": 0.03, "V": 0.02, "Ta": 0.0}, "lowest_empty_state_shares": {"Si": 0.01, "O": 0.29, "Hf": 0.0, "V": 0.66, "Ta": 0.04}, "threshold_shift_V": -0.442, "largest_force_left_eV_per_angstrom": 0.112, "dopants": {"Ta": {"effective_coordination_number": 4.81, "oxygen_bond_angstrom": 1.921, "share_of_its_oxygens_on_Si": 0.21, "share_of_its_oxygens_on_Hf": 0.47}, "V": {"effective_coordination_number": 3.72, "oxygen_bond_angstrom": 1.709, "share_of_its_oxygens_on_Si": 0.27, "share_of_its_oxygens_on_Hf": 0.27}}, "Si_O_Si_bridges": 44, "oxygens_on_one_Si": 8, "O_O_bonds": 0}, "structure_from_the_learned_potentials": {"cell_angstrom": [10.5, 10.5, 30.0], "elements": "Si O O Si O O O O O O O O O O Si O O O O Si O Si O Si O O O Si O O Si O Si Si O O O O O Si O O Si Si Si Si Si O O O O O O Si Si O O O Si Si Si Si O O O O O O Si Si O O O O O Hf O O Hf Hf O O O Hf Hf O Hf O Hf O O Hf O O O O O O O O O O Hf Hf O Hf O Hf Hf Hf O O Hf O O O O O O O O Hf O O O O O O Hf O O Hf O Hf Hf O Hf O Hf Hf Hf O O O O O O O O O V O Ta O O O O O O O V V O V Ta O Ta O O O O Ta", "tags": "0110000011001011011111110101001001100110111010111110011011000011000001101222211212122212221112222212212111211111211122111211212112221111222121221111111111111111111111111111", "positions_angstrom": [[5.218, 5.362, 8.052], [1.323, 6.281, 11.636], [8.035, 3.739, 9.491], [4.324, 3.213, 6.163], [1.137, 1.319, 5.979], [6.629, 0.207, 6.182], [0.399, 10.289, 8.133], [4.559, 6.758, 7.493], [1.652, 5.424, 9.129], [3.357, 9.933, 12.956], [2.836, 3.386, 5.522], [2.194, 7.564, 6.709], [0.94, 8.036, 9.81], [7.838, 1.337, 8.299], [1.492, 3.775, 9.188], [9.734, 5.933, 10.032], [4.456, 1.588, 6.292], [9.261, 9.327, 10.026], [6.498, 6.78, 11.393], [8.673, 10.18, 11.284], [5.506, 5.255, 9.588], [4.349, 9.86, 9.523], [3.585, 0.415, 10.511], [6.076, 2.615, 11.924], [0.028, 6.51, 5.561], [9.46, 10.188, 12.716], [10.154, 7.907, 7.714], [0.792, 6.453, 10.12], [5.563, 3.87, 5.287], [4.366, 4.037, 7.586], [1.729, 3.153, 12.148], [4.326, 9.26, 6.341], [7.028, 4.199, 5.989], [9.338, 4.64, 9.112], [8.816, 10.089, 18.73], [3.38, 8.829, 8.705], [7.637, 2.713, 6.197], [5.143, 8.879, 10.537], [4.943, 1.615, 12.508], [1.472, 2.885, 6.258], [3.937, 6.009, 11.4], [7.297, 9.421, 11.651], [6.102, 8.332, 11.73], [0.607, 7.782, 6.391], [2.694, 5.915, 12.409], [0.201, 0.11, 6.512], [9.14, 9.709, 14.256], [5.702, 4.195, 11.992], [2.345, 1.724, 12.546], [8.814, 3.751, 14.728], [7.488, 2.452, 12.738], [1.792, 2.91, 7.849], [9.182, 0.542, 6.2], [5.46, 5.556, 11.151], [7.755, 2.123, 9.69], [9.522, 5.233, 7.61], [6.287, 2.145, 10.38], [2.175, 3.297, 10.57], [10.381, 8.952, 8.946], [7.81, 1.194, 6.697], [5.103, 0.162, 6.734], [3.623, 8.076, 7.28], [10.423, 3.478, 9.391], [8.654, 1.212, 10.716], [5.194, 0.178, 8.341], [0.514, 9.245, 5.677], [6.644, 5.122, 7.284], [0.252, 3.848, 5.785], [9.777, 5.136, 6.023], [3.586, 0.812, 12.096], [2.45, 4.391, 12.947], [8.309, 4.967, 5.301], [0.448, 1.868, 20.6], [5.515, 8.504, 22.888], [5.516, 5.785, 22.704], [2.018, 7.04, 24.285], [2.017, 5.786, 22.704], [5.454, 2.016, 18.795], [9.152, 5.877, 20.558], [5.513, 1.784, 24.277], [7.304, 9.899, 20.957], [3.763, 0.491, 24.642], [9.065, 2.018, 19.035], [7.264, 9.622, 23.174], [0.265, 4.377, 23.191], [2.012, 3.259, 22.895], [3.898, 8.588, 19.349], [7.261, 2.932, 24.711], [9.012, 1.784, 24.28], [9.014, 3.263, 22.898], [0.493, 10.446, 17.705], [3.876, 3.267, 19.163], [7.215, 2.024, 20.613], [7.264, 8.186, 24.707], [2.008, 0.536, 22.69], [9.019, 5.79, 22.71], [9.011, 0.537, 22.691], [2.017, 8.506, 22.887], [3.361, 9.564, 17.544], [0.262, 2.931, 24.713], [5.513, 0.533, 22.69], [5.63, 4.468, 19.143], [3.764, 4.374, 23.184], [2.106, 0.657, 20.591], [0.288, 4.623, 21.069], [5.43, 5.831, 20.596], [3.766, 8.188, 24.706], [2.094, 5.847, 20.54], [7.215, 3.077, 18.658], [0.22, 3.317, 19.197], [5.788, 7.415, 19.449], [3.648, 7.111, 20.835], [5.515, 7.038, 24.286], [0.03, 2.637, 17.186], [1.964, 9.362, 19.604], [3.794, 4.538, 20.976], [7.261, 0.49, 24.646], [3.768, 5.743, 24.658], [10.471, 9.859, 21.006], [9.062, 4.505, 19.127], [3.847, 4.025, 17.192], [3.766, 9.623, 23.17], [7.3, 5.159, 21.094], [3.763, 1.894, 20.778], [7.266, 5.743, 24.664], [9.43, 0.384, 15.348], [9.016, 8.509, 22.896], [0.518, 7.039, 20.218], [8.901, 0.758, 20.609], [5.515, 3.258, 22.892], [0.273, 5.744, 24.667], [2.011, 1.784, 24.278], [8.674, 7.593, 19.57], [5.526, 0.812, 20.529], [7.159, 8.793, 18.9], [1.982, 4.347, 19.117], [0.266, 9.624, 23.172], [0.26, 0.49, 24.647], [9.018, 7.041, 24.292], [0.023, 8.788, 19.221], [7.264, 4.377, 23.189], [3.895, 9.874, 21.048], [3.762, 2.932, 24.707], [0.27, 8.187, 24.706], [7.659, 1.847, 17.072], [2.458, 1.621, 18.68], [2.116, 8.652, 15.152], [6.949, 8.381, 16.936], [4.656, 9.084, 15.304], [2.423, 1.02, 15.941], [8.287, 5.175, 15.64], [7.515, 4.599, 16.972], [3.564, 5.785, 16.808], [0.481, 7.852, 17.46], [0.135, 3.081, 12.489], [7.335, 6.356, 14.814], [7.615, 9.186, 14.458], [3.217, 6.737, 18.378], [5.488, 9.913, 19.054], [8.623, 4.857, 12.347], [2.257, 0.356, 17.365], [8.946, 3.47, 12.997], [10.063, 8.407, 14.592], [3.488, 8.663, 14.126], [6.311, 8.005, 15.22], [9.78, 5.984, 15.954], [0.65, 7.361, 15.756], [3.034, 7.025, 13.528], [5.458, 8.196, 13.218], [1.991, 5.974, 15.783], [4.974, 6.564, 15.905], [9.417, 1.163, 17.125]]}, "structure_after_r2SCAN": {"cell_angstrom": [10.5, 10.5, 30.0], "elements": "Si O O Si O O O O O O O O O O Si O O O O Si O Si O Si O O O Si O O Si O Si Si O O O O O Si O O Si Si Si Si Si O O O O O O Si Si O O O Si Si Si Si O O O O O O Si Si O O O O O Hf O O Hf Hf O O O Hf Hf O Hf O Hf O O Hf O O O O O O O O O O Hf Hf O Hf O Hf Hf Hf O O Hf O O O O O O O O Hf O O O O O O Hf O O Hf O Hf Hf O Hf O Hf Hf Hf O O O O O O O O O V O Ta O O O O O O O V V O V Ta O Ta O O O O Ta", "tags": "0110000011001011011111110101001001100110111010111110011011000011000001101222211212122212221112222212212111211111211122111211212112221111222121221111111111111111111111111111", "positions_angstrom": [[5.218, 5.362, 8.052], [1.336, 6.324, 11.638], [8.038, 3.767, 9.463], [4.324, 3.213, 6.163], [1.137, 1.319, 5.979], [6.629, 0.207, 6.182], [0.399, 10.289, 8.133], [4.559, 6.758, 7.493], [1.657, 5.444, 9.117], [3.365, 9.977, 12.858], [2.836, 3.386, 5.522], [2.194, 7.564, 6.709], [0.951, 8.053, 9.802], [7.838, 1.337, 8.299], [1.501, 3.794, 9.182], [9.753, 5.954, 10.025], [4.456, 1.588, 6.292], [9.287, 9.367, 10.029], [6.5, 6.834, 11.357], [8.71, 10.254, 11.264], [5.514, 5.263, 9.584], [4.333, 9.886, 9.513], [3.561, 0.474, 10.462], [6.075, 2.667, 11.909], [0.028, 6.51, 5.561], [9.536, 10.358, 12.666], [10.154, 7.907, 7.714], [0.81, 6.472, 10.118], [5.563, 3.87, 5.287], [4.366, 4.037, 7.586], [1.736, 3.228, 12.149], [4.326, 9.26, 6.341], [7.028, 4.199, 5.989], [9.35, 4.659, 9.113], [9.058, 10.554, 18.596], [3.38, 8.829, 8.705], [7.637, 2.713, 6.197], [5.159, 8.956, 10.542], [4.922, 1.679, 12.471], [1.472, 2.885, 6.258], [3.944, 6.066, 11.386], [7.355, 9.46, 11.634], [6.144, 8.392, 11.698], [0.607, 7.782, 6.391], [2.717, 5.987, 12.417], [0.201, 0.11, 6.512], [9.243, 9.97, 14.227], [5.708, 4.247, 11.986], [2.323, 1.777, 12.531], [8.811, 3.991, 14.636], [7.484, 2.499, 12.736], [1.792, 2.91, 7.849], [9.182, 0.542, 6.2], [5.462, 5.605, 11.139], [7.75, 2.16, 9.667], [9.522, 5.233, 7.61], [6.287, 2.19, 10.368], [2.191, 3.349, 10.57], [10.381, 8.952, 8.946], [7.81, 1.194, 6.697], [5.103, 0.162, 6.734], [3.623, 8.076, 7.28], [10.433, 3.496, 9.394], [8.666, 1.279, 10.691], [5.194, 0.178, 8.341], [0.514, 9.245, 5.677], [6.644, 5.122, 7.284], [0.252, 3.848, 5.785], [9.777, 5.136, 6.023], [3.567, 0.888, 12.042], [2.473, 4.457, 12.95], [8.309, 4.967, 5.301], [0.738, 2.323, 20.415], [5.791, 8.997, 22.776], [5.792, 6.278, 22.592], [2.294, 7.533, 24.173], [2.293, 6.279, 22.592], [5.716, 2.423, 18.689], [9.432, 6.333, 20.441], [5.789, 2.277, 24.165], [7.573, 10.37, 20.847], [4.039, 0.984, 24.53], [9.299, 2.491, 18.93], [7.54, 10.115, 23.062], [0.541, 4.87, 23.079], [2.288, 3.752, 22.783], [4.17, 9.001, 19.295], [7.537, 3.425, 24.599], [9.288, 2.277, 24.167], [9.29, 3.756, 22.786], [0.772, 10.81, 17.607], [4.137, 3.67, 19.077], [7.467, 2.482, 20.519], [7.54, 8.679, 24.595], [2.284, 1.029, 22.578], [9.295, 6.284, 22.598], [9.287, 1.03, 22.578], [2.293, 8.999, 22.775], [3.602, 9.815, 17.443], [0.538, 3.424, 24.601], [5.789, 1.026, 22.577], [5.868, 4.884, 19.049], [4.04, 4.867, 23.072], [2.37, 1.097, 20.468], [0.563, 5.082, 20.94], [5.7, 6.259, 20.494], [4.042, 8.681, 24.594], [2.381, 6.294, 20.397], [7.441, 3.492, 18.551], [0.453, 3.782, 19.032], [6.057, 7.846, 19.369], [3.928, 7.562, 20.791], [5.791, 7.531, 24.174], [0.286, 2.991, 17.069], [2.232, 9.776, 19.533], [4.048, 4.989, 20.866], [7.537, 0.983, 24.534], [4.044, 6.236, 24.546], [10.735, 10.341, 20.889], [9.345, 5.009, 18.967], [4.101, 4.364, 17.094], [4.042, 10.116, 23.058], [7.578, 5.598, 20.971], [4.022, 2.342, 20.692], [7.542, 6.236, 24.552], [9.581, 0.655, 15.294], [9.292, 9.002, 22.784], [0.794, 7.485, 20.103], [9.16, 1.23, 20.503], [5.791, 3.752, 22.78], [0.549, 6.237, 24.555], [2.287, 2.277, 24.166], [8.936, 8.081, 19.524], [5.79, 1.245, 20.428], [7.41, 9.219, 18.793], [2.252, 4.734, 18.978], [0.542, 10.118, 23.06], [0.536, 0.983, 24.535], [9.294, 7.534, 24.18], [0.289, 9.229, 19.134], [7.54, 4.87, 23.077], [4.17, 10.332, 20.94], [4.038, 3.425, 24.595], [0.546, 8.68, 24.594], [7.909, 2.247, 16.972], [2.821, 1.934, 18.54], [2.225, 8.848, 15.115], [7.108, 8.701, 16.864], [4.761, 9.399, 15.163], [2.721, 1.269, 15.817], [8.382, 5.454, 15.527], [7.632, 4.962, 16.903], [3.695, 6.112, 16.822], [0.516, 8.172, 17.379], [0.137, 3.194, 12.473], [7.433, 6.655, 14.729], [7.695, 9.508, 14.394], [3.404, 7.07, 18.422], [5.751, 10.337, 18.951], [8.558, 4.875, 12.189], [2.545, 0.658, 17.262], [8.929, 3.553, 12.936], [10.134, 8.651, 14.571], [3.588, 8.787, 14.078], [6.428, 8.313, 15.164], [9.897, 6.191, 15.827], [0.747, 7.612, 15.71], [3.066, 7.118, 13.516], [5.537, 8.283, 13.203], [2.086, 6.22, 15.866], [5.048, 6.938, 15.878], [9.642, 1.529, 17.043]]}, "run_times": ["melt and quench of 2 cells with the learned potential PET-MAD, 64 runs (172 atoms): 1,992 to 7,139 s each on 4 vCPUs (AMD EPYC, Intel Xeon).", "r²SCAN relaxation, 128 runs (172 atoms): 123 to 1,000 s each on 16 vCPUs (AMD EPYC, Intel Xeon).", "HSE06 single point, 4 runs (172 atoms): 624 to 1,039 s each on 16 vCPUs (AMD EPYC, Intel Xeon)."]}